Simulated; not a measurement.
{"formula": "MnN", "space_group": "P6_3/mmc", "property": "magnetic ground state among collinear orders", "method": {"name": "r²SCAN", "program": "dft", "known_error": "On metals of V to Ni other than oxides and halides in our tests, it told rightly whether a magnet has a net moment or is an antiferromagnet in 82 of 96, made strong magnets' net moments 14% too large on average, and gave moments to 13 of 22 that have no magnetic order. Its competing phases and elements may have used any of our builds. Put on one zero, their energies agreed within 0.13 meV per atom in nine of ten, but about one magnetic run in fifty ended in another state."}, "notes": ["The moments are spins alone, and a site's is that within a sphere whose radius is about 0.4 of its atom's shortest bond.", "Plain r²SCAN's moments in the antiferromagnetic metals that we tested were about right where the measured ones are large, but 1 to 2 μB too high where those are about 2 μB or less. Plain r²SCAN also gives moments, small or large, to many metals that have no magnetic order.", "r²SCAN's large moments on Mn made several metals' volumes over 5% too large in our tests."], "caution": "Some of these results are doubtful; see the notes after them.", "values": {"magnetic_order": "antiferromagnetic", "kind_of_order_is_decided_in_this_method": true, "net_moment_μB_per_formula_unit": 0.0, "site_moments_μB": {"Mn": [3.2, -3.2]}, "list_of_orders": [{"order": "the ground state's order (spins opposed in all of the Mn–Mn pairs at 2.85 Å, none at 3.51 Å and none at 4.02 Å)", "energy_meV_per_magnetic_atom": -231}, {"order": "spins opposed in 2/3 of the Mn–Mn pairs at 2.85 Å, 2/3 at 3.51 Å and none at 4.02 Å", "energy_meV_per_magnetic_atom": -183}, {"order": "spins opposed in half of the Mn–Mn pairs at 2.85 Å, 2/3 at 3.51 Å and all at 4.02 Å", "energy_meV_per_magnetic_atom": -173}, {"order": "spins opposed in 7/12 of the Mn–Mn pairs at 2.85 Å, 1/3 at 3.51 Å and half at 4.02 Å", "energy_meV_per_magnetic_atom": -142}, {"order": "parallel spins", "energy_meV_per_magnetic_atom": 0}]}, "structure": {"cell": {"a": 3.511, "c": 4.021}, "sites": [["Mn", "2c", "1/3", "2/3", 0.25], ["N", "2d", "1/3", "2/3", 0.75]], "relaxed_in": "r²SCAN", "starting_structure": "a calculated one from the Alexandria database"}, "ground_state": {"method": "r²SCAN", "program": "dft", "energy_above_hull_meV_per_atom": 11}, "notes_on_the_results": {"notes": ["By their coarse meshes of k-points, the list's energies can be several meV off.", "The crystal's relaxation began in space group Fddd with 8 atoms in the primitive cell, and ended within 0.03 Å of the higher symmetry of space group P6_3/mmc.", "The crystal lies 11 meV per atom above another structure of this formula, one from the Materials Project in space group Fm-3m.", "Spins are opposed in all of the Mn–Mn pairs at 2.85 Å and in none at 3.51 Å. The spins form alternating (001) layers, 2.0 Å apart. The pairs that N bridges at over 140° are Mn–N–Mn at 4.02 Å (180°), all parallel.", "This is the lowest state found from 41 collinear starts. The list's distances and energies, per Mn, are from rougher runs with fewer k-points, on one structure close to the final one. With the two compared states relaxed and with the full k-points, this state lies 227 meV per Mn below parallel spins. The list leaves out further states."]}}